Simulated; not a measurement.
{"formula": "K2Li2PdO4", "space_group": "C2/m", "property": "Bader charges", "method": {"name": "r²SCAN, with Bader's analysis of the density", "program": "our DFT code", "known_error": "In our tests on over 100 crystals, our DFT code's and VASP's mean charges of an element differed by 0.01 e in the median, and by about 0.3 e at most, in perchlorates, where our DFT code's match a calculation with all the electrons."}, "notes": ["Sites are numbered by element in the order of the structure's list, and are given only where an element's atoms differ by 0.05 e or more.", "A Bader charge is not an oxidation state: in a salt it's usually smaller, and in an alloy it also counts how the atoms share the space.", "Our own script averages the atoms' charges, and gives any maximum of the density on a bond between two like atoms of a non-metal or metalloid to those atoms.", "The remaining notes are on the crystal's structure and ground state.", "In our tests on compounds of Rh, Ir, Pd, Pt or Au with oxygen or a halogen, the gap in r²SCAN was typically 30 to 50% narrower than HSE06's, which may itself be too wide."], "values": {"mean_charges_e": {"K": 0.82, "Li": 0.87, "Pd": 1.35, "O": -1.18}, "charges_of_unlike_sites_e": {"O1": -1.32, "O2": -1.05}, "mean_basin_volumes_Å3": {"K": 17.0, "Li": 2.6, "Pd": 11.7, "O": 14.1}}, "structure": {"cell": {"a": 11.755, "b": 3.228, "c": 5.978, "beta": 108.87}, "sites": [["K", "4i", 0.1372, 0, 0.5521], ["Li", "4i", 0.3213, 0, 1.0014], ["Pd", "2a", 0, 0, 0], ["O", "4i", 0.1858, 0, 0.1469], ["O", "4i", 0.4842, 0, 0.205]], "relaxed_in": "r²SCAN", "starting_structure": "a calculated one from the Alexandria database"}, "ground_state": {"method": "r²SCAN", "program": "our DFT code", "energy_above_hull_meV_per_atom": 0, "magnetic_order": "none"}, "run_times": {"this_property": ["Our DFT code, r²SCAN single point with Bader charges (9 atoms, 432 k-points): 23 s on 4 vCPUs (Intel Xeon)."]}}